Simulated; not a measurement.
{"formula": "Sr3Fe2IrO9", "space_group": "P-3m1", "property": "refractive index and optical absorption", "method": {"name": "r²SCAN+U by independent particles, moved to HSE06's gap, without excitons, local fields, phonons or spin–orbit coupling", "program": "dft", "known_error": "We have no test on magnets, and in our tests on 54 other crystals with direct gaps over 1.2 eV, it missed the refractive index measured below the gap by 3% on average."}, "notes": ["Spin–orbit coupling, which is left out, may change the gap and this spectrum.", "The onsets share the error of HSE06's gap. In our tests on 44 magnetic insulators of 3d metals, HSE06 missed the measured gap, mostly an edge of absorption, by 0.7 eV on average, and was usually too wide.", "The remaining notes are on the crystal's structure and ground state.", "The magnetic orders were compared without spin–orbit coupling, which is strong on Ir, and can change which is lowest.", "r²SCAN+U can choose the wrong magnetic order, or give one to a crystal that really has none."], "caution": "Some of these results are doubtful; see the notes after them.", "values": {"refractive_index_at_long_wavelengths": 2.48, "electronic_permittivity": 6.16, "refractive_index_at_589_nm": 3.06, "refractive_index_at_589_nm_by_polarisation": {"across c": 2.97, "along c": 3.25}, "birefringence_at_long_wavelengths": 0.004, "birefringence_at_589_nm": 0.278, "abbe_number": null, "onset_of_direct_absorption_at_1_per_μm_eV": 2.02, "onset_above_band_gap_eV": 0.39, "onset_of_direct_absorption_at_10_per_μm_eV": 2.3, "direct_absorption_at_589_nm_per_μm": 4.2, "efficiency_of_an_ideal_solar_cell_0.5_μm_thick_by_direct_absorption_percent": 18.3}, "structure": {"cell": {"a": 5.574, "c": 6.841}, "sites": [["Sr", "1a", 0, 0, 0], ["Sr", "2d", "1/3", "2/3", 0.3279], ["Fe", "2d", "1/3", "2/3", 0.8506], ["Ir", "1b", 0, 0, 0.5], ["O", "3e", 0.5, 0, 0], ["O", "6i", 0.1634, 0.8366, 0.6612]], "relaxed_in": "r²SCAN+U (U = 2.5 eV on Fe)", "starting_structure": "a calculated one from the Alexandria database"}, "ground_state": {"method": "r²SCAN+U", "program": "dft", "energy_above_hull_meV_per_atom": 0, "magnetic_order": "antiferromagnetic"}, "notes_on_the_results": {"notes": ["Every transition is moved up by 0.97 eV, which makes the least direct gap 1.64 eV, as in HSE06. That is also its band gap.", "The transition across r²SCAN+U's least direct gap is forbidden or nearly so: its Kane energy 2|p|²/m is under 0.01 eV. The first transition at that point whose mean Kane energy is 1 eV or more lies 1.44 eV higher.", "Direct absorption that is under 1 per μm, but can still matter in a thick piece, begins at the least direct gap of 1.64 eV.", "The polarisations' onsets lie close together: their spread, from where one reaches 1 per μm to where all do, is 0.02 eV.", "Up to 9 eV, the mean ε₂, smoothed by 0.1 eV, has peaks of 8.9 at 3.1 eV, 5.6 at 4.8 eV, 6.1 at 5.7 eV and 3.3 at 8.2 eV.", "Light of 589 nm lies above the direct gap, so the index there is the real part of a complex one, which we haven't tested and which can change fast with the wavelength. The mean index rises by 0.2037 from 656 to 486 nm, for an Abbe number of 10.1, which doesn't count, since the crystal absorbs at or near those wavelengths.", "Sunlight (AM1.5G) offers 24.5 mA/cm² above the band gap of 1.64 eV, of which a film 500 nm thick on a mirror, with no reflection at its front, absorbs 15.0. With only the radiative loss of a perfect absorber with that gap, a film's efficiency would be 18.3%. That is as uncertain as the absorption near the edge.", "The shift exceeds the gap that it corrects, so the strength of the absorption near the edge is uncertain. Where that absorption is strong, the index is uncertain too, even at long wavelengths. In a magnet one shift for all transitions is crude, and those within an ion's own shell, which colour many such crystals, are missing. If p, d or f levels of Ir form a band edge, spin–orbit coupling mixes them, which can brighten a weak or forbidden transition, though not one that parity forbids.", "HSE06 can hold up moments and open a false gap in a compound of a 4d or 5d metal that is really a metal, as many ruthenates and molybdates are.", "The remaining notes are on the crystal's structure and ground state.", "The crystal has moments on Ir, which has no U, and in our tests on such compounds the gap in r²SCAN+U was typically a third of HSE06's."]}, "run_times": {"this_property": ["HSE06 single point with band energies (30 atoms, 36 k-points, bands at 3 k-points, spin-polarised): 1.9 min on 16 vCPUs (AMD EPYC).", "r²SCAN+U single point with independent-particle optics (30 atoms, 144 k-points, 276 bands, k·p interpolation between the k-points, spin-polarised): 97 s on 16 vCPUs (AMD EPYC).", "r²SCAN+U single point with independent-particle optics (30 atoms, 144 k-points, 1 k-point for the optics, 98 empty bands, spin-polarised): 29 s on 16 vCPUs (AMD EPYC).", "Together these used 65 vCPU-minutes."]}}